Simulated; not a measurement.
{"formula": "Ta3O6N", "space_group": "Cm", "property": "second-order optical susceptibility", "method": {"name": "r²SCAN perturbation theory to third order, for the electrons at low frequency with the ions held", "program": "The DFT code, with our own scripts for the figures over directions", "known_error": "In our tests on 17 crystals with gaps over 1.5 eV in r²SCAN, a main entry was typically 15% from the one measured with infrared light and at worst 3 times it, in NaNO₂, and small entries were far rougher."}, "notes": ["The response has local fields but no excitons, and keeps r²SCAN's own gap, which is about 2.5 eV on its k-mesh, though a mesh can miss the band edges.", "d is half of χ⁽²⁾, in Voigt's notation with x along a, y along b and z normal to both. Symmetry, and Kleinman's at low frequency, gives the entries that aren't listed, and all change sign in the inverted crystal.", "A powder's d is Kurtz and Perry's root mean square over orientations, which ignores phase matching. The largest d is a size, without its sign.", "Miller's ratio is the powder's d over the cube of the mean linear susceptibility.", "The values leave out spin–orbit coupling.", "The remaining notes are on the crystal's structure and ground state.", "The gap in r²SCAN is typically 20 to 30% too narrow, by our tests."], "caution": "Some of these results are doubtful; see the notes after them.", "values": {"powder_d_pm_per_V": 1.99, "largest_d_with_pump_and_harmonic_polarised_alike_pm_per_V": 3.92, "light_polarised_for_that_d": "at θ = 56° from z and φ = 180° from x", "d_pm_per_V": {"d31": 2.55, "d33": -2.41, "d13": -1.35, "d11": -0.62, "d32": -0.06, "d12": -0.03}, "refractive_indices_for_light_polarised": {"at θ = 23° from z and φ = 0° from x": 2.273, "along b": 2.282, "at θ = 67° from z and φ = 180° from x": 2.284}, "miller_ratio_pm_per_V": 0.027}, "structure": {"cell": {"a": 20.724, "b": 3.855, "c": 11.924, "beta": 120}, "sites": [["Ta", "2a", 0, 0, 0], ["Ta", "2a", 0.0238, 0, 0.7457], ["Ta", "2a", 0.1027, 0, 0.3717], ["Ta", "2a", 0.2098, 0, 0.7411], ["Ta", "2a", 0.6284, 0, 0.0036], ["Ta", "2a", 0.7354, 0, 0.3705], ["Ta", "2a", 0.8113, 0, 0.0002], ["Ta", "2a", 0.8391, 0, 0.7391], ["Ta", "2a", 0.9199, 0, 0.373], ["O", "2a", 0.0184, 0, 0.3846], ["O", "2a", 0.0474, 0, 0.1844], ["O", "2a", 0.1269, 0, 0.7587], ["O", "2a", 0.1661, 0, 0.5629], ["O", "2a", 0.2104, 0, 0.37], ["O", "2a", 0.2946, 0, 0.9596], ["O", "2a", 0.3216, 0, 0.7477], ["O", "2a", 0.4187, 0, 0.3721], ["O", "2a", 0.5175, 0, 0.0019], ["O", "2a", 0.5477, 0, 0.7915], ["O", "2a", 0.6287, 0, 0.3742], ["O", "2a", 0.6715, 0, 0.1816], ["O", "2a", 0.7153, 0, 0.9959], ["O", "2a", 0.7904, 0, 0.559], ["O", "2a", 0.8199, 0, 0.3586], ["O", "2a", 0.8718, 0, 0.1776], ["O", "2a", 0.8957, 0, 0.9591], ["O", "2a", 0.9689, 0, 0.5671], ["N", "2a", 0.0923, 0, 0.969], ["N", "2a", 0.7481, 0, 0.7832], ["N", "2a", 0.9438, 0, 0.7915]], "relaxed_in": "r²SCAN", "starting_structure": "a calculated one from the Materials Project"}, "ground_state": {"method": "r²SCAN", "program": "dft", "energy_above_hull_meV_per_atom": 9, "magnetic_order": "none"}, "notes_on_the_results": {"notes": ["A vibration at Γ is imaginary, at 35i cm⁻¹, so in r²SCAN the crystal would distort, unless zero-point motion or heat holds it. The values are for the structure as it stands."]}, "run_times": {"this_property": ["r²SCAN DFPT Raman tensors and χ⁽²⁾ with their ground state (30 atoms, 24 k-points, further k-points of its own for the field's response): 8.8 min on 16 vCPUs (Intel Xeon)."]}}